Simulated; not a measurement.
{"formula": "HgCd3Cl8", "space_group": "R-3m", "property": "point defect", "of": {"defect": "interstitial Hg"}, "method": {"name": "HSE06 supercell at one k-point, with the atoms held where r²SCAN+rVV10 left them after a search in PBEsol, and corrected for its size", "program": "VASP 6.6.1, with our DFT code for the band gap and the permittivities, and pydefect 0.10.1 for the correction"}, "notes": ["Charges from +2 to 0 were calculated, in a supercell of 48 atoms whose images lie 10.6 Å apart. There, at one mean-value k-point, away from Γ, VASP relaxed seven defect structures with PBEsol, and then, with r²SCAN+rVV10, the best at each charge that the defect held. A relaxation stops, often at its first step in the second functional, once it is predicted to gain under 4 meV more in the first or 8 meV in the second, and that gain is counted. One that runs out of steps may have up to 50 meV left. The size correction (after Kumagai and Oba) uses a static permittivity of 4.0 to 8.5 by axis.", "Each charge's spin was chosen at a k-point that splits degenerate levels, and in PBEsol unless another came close there, so a higher one may be the true one. Only its likeliest places were calculated, so a lower one may have been missed. Only the nearest neighbours are listed, so longer bonds may be left out.", "The remaining notes are on the crystal's structure and ground state.", "The gap of a halide in r²SCAN+rVV10 is typically 25 to 35% too narrow, by our tests."], "caution": "Some of these results are doubtful; see the notes after them.", "structure": {"cell": {"a": 7.7, "c": 17.432}, "sites": [["Hg", "3a", 0, 0, 0], ["Cd", "9e", 0.5, 0, 0], ["Cl", "6c", 0, 0, 0.2511], ["Cl", "18h", 0.1641, 0.8359, 0.5838]], "relaxed_in": "r²SCAN+rVV10", "starting_structure": "a calculated one from the Alexandria database"}, "values": {"host_band_gap_eV": 3.78, "stable_charges": [2, 1, 0], "further_charges_may_be_stable": true, "transition_levels": [{"charges": "+2/+1", "above_valence_band_eV": 2.4, "below_conduction_band_eV": 1.38}, {"charges": "+1/0", "above_valence_band_eV": 2.49, "below_conduction_band_eV": 1.29}]}, "ground_state": {"method": "r²SCAN+rVV10", "program": "our DFT code", "energy_above_hull_meV_per_atom": 8, "magnetic_order": "none"}, "notes_on_the_results": {"notes": ["VASP then ran HSE06 on four of the defect's structures and on the perfect cell, with the atoms held. Those are the states that were stable in r²SCAN or might become so, and the hybrid hasn't tested any other charge. The valence-band top is the perfect cell's highest level, moved by r²SCAN's step from its k-point to the true top, and the gap of 3.8 eV is HSE06's by our DFT code. These values leave out spin–orbit coupling, which narrows the ground state's gap by 0.04 eV.", "As the Fermi level rises through the gap, the defect's charge goes from +2 to +1, then 0. (+2/+1) lies 2.40 eV above the valence-band top and 1.38 eV below the conduction-band bottom. (+1/0) lies 2.49 eV above the valence-band top and 1.29 eV below the conduction-band bottom. No negative state was found to be stable in the gap.", "Counting from the valence-band top, the study from r²SCAN+rVV10's energies, in the same gap, has (+2/+1) at 2.24 eV; (+1/0) at 2.39 eV.", "At a charge of +2, it has 6 Cl at 2.63 Å. At a charge of +1, with one unpaired electron and 38% of the atoms' spin on one Hg, it has 6 Cl at 2.71 Å. At a charge of 0, it has 6 Cl at 2.80 Å.", "No run was made at a negative charge, since the search stops where PBEsol shows no level of the defect's own for more electrons, so such a state isn't ruled out.", "The charge +1 is stable by only 0.05 eV, which is within this method's error, so it may not be stable at all. HSE06 often makes so wide a gap too narrow, by a few tenths of an eV or, in the widest, by over 2 eV, so levels may lie further from one edge or both than is given, and one just inside the true gap may be missed."], "on_the_method": {"known_error": "This sort of defect wasn't checked systematically, but donors' levels deeper than 0.1 eV were 0.3 eV from measured ones on average, and anion vacancies' 0.5 eV."}}, "run_times": {"this_property": ["Our DFT code, r²SCAN single point, 2 runs (12 atoms): 9 s (50 k-points) and 17 s (5×5×5 k-mesh) on 4 vCPUs (Intel Xeon).", "Our DFT code, r²SCAN single point with band energies, 3 runs (12 atoms): from 5 s (50 k-points, bands at 4 k-points) to 10 s (50 k-points, bands at 49 k-points) on 4 vCPUs, summing to 23 s.", "Our DFT code, HSE06 single point with band energies (12 atoms, 50 k-points, bands at 1 k-point): 35 s on 16 vCPUs (AMD EPYC).", "Our DFT code, r²SCAN DFPT Γ-point phonons, permittivity and Born charges with their ground state (12 atoms, 4×4×4 k-mesh, further k-points of its own for the field's response): 29 s on 16 vCPUs (AMD EPYC).", "pydefect, finite-size charge corrections, 13 runs: 2 to 5 s each on 4 vCPUs, summing to 38 s.", "Its runs, timed or not, include those on the perfect crystal, and the semilocal search for the defect's structures."]}}